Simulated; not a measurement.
{"formula": "BaMg2P2", "space_group": "P-3m1", "property": "dielectric response", "method": {"name": "r²SCAN perturbation theory for the field, and r²SCAN+rVV10 finite displacements for the vibrations, at 0 K", "program": "dft", "known_error": "In our tests against measurements, in r²SCAN, electronic permittivities of main-group and closed-shell compounds were typically 4% too high (65 crystals), and static ones under 20 were 4% off (85, mostly measured at room temperature)."}, "notes": ["In our tests on crystals that have gaps under 1.5 eV and no Pb or Bi, the electronic permittivity was up to 40% off.", "The indices and the reflectance, at normal incidence, hold well below the gap and above the vibrations, and the polarisability is by Clausius and Mossotti's relation. A single permittivity is a mean over directions, and the single index and the reflectance follow from the mean electronic permittivity. The principal indices are listed lowest first, and the birefringence is their spread.", "Tensors have x along a and y in the plane of a and b, and a Born tensor is that of the atom at its site's listed position, with a row for each direction of the field.", "The listed frequencies are harmonic, at Γ and transverse, with each degenerate set given once. Stability away from Γ wasn't calculated.", "The remaining notes are on the crystal's structure and ground state.", "The gap in r²SCAN+rVV10 is typically 20 to 30% too narrow, by our tests."], "structure": {"cell": {"a": 4.355, "c": 7.578}, "sites": [["Ba", "1a", 0, 0, 0], ["Mg", "2d", "1/3", "2/3", 0.3771], ["P", "2d", "1/3", "2/3", 0.7231]], "relaxed_in": "r²SCAN+rVV10", "starting_structure": "a calculated one from the Materials Project"}, "values": {"static_permittivity": 14.0, "electronic_permittivity": 7.24, "ionic_permittivity": 6.77, "refractive_index": 2.69, "principal_refractive_indices": [2.675, 2.675, 2.724], "birefringence": 0.049, "reflectance_below_the_gap": 0.21, "electronic_polarisability_Å3_per_formula_unit": 20.1, "static_permittivity_tensor": [[13.3, 0, 0], [0, 13.3, 0], [0, 0, 15.5]], "electronic_permittivity_tensor": [[7.15, 0, 0], [0, 7.15, 0], [0, 0, 7.42]], "born_charges_e": [{"site": "Ba", "mean": 2.68, "tensor": [[2.43, 0, 0], [0, 2.43, 0], [0, 0, 3.18]]}, {"site": "Mg", "mean": 1.73, "tensor": [[1.78, 0, 0], [0, 1.78, 0], [0, 0, 1.65]]}, {"site": "P", "mean": -3.08, "tensor": [[-2.99, 0, 0], [0, -2.99, 0], [0, 0, -3.24]]}], "infrared_active_frequencies_cm-1": [108, 156, 289, 313], "permittivity_that_each_adds": [1.52, 1.83, 2.56, 0.86], "other_optical_frequencies_cm-1": [156, 265, 284, 298], "highest_polar_longitudinal_frequency_cm-1": 372}, "ground_state": {"method": "r²SCAN+rVV10", "program": "dft", "energy_above_hull_meV_per_atom": 0, "magnetic_order": "none"}, "notes_on_the_results": {"notes": ["Of the 6.77 that the ions add to the mean permittivity, 2.56 comes from the vibration at 289 cm⁻¹ (kinetic energy 52% Mg and 48% P), 1.83 from that at 156 cm⁻¹ (46% P, 43% Ba and 11% Mg) and 1.52 from that at 108 cm⁻¹ (44% Ba, 29% Mg and 27% P). The polar vibrations' mean frequency, weighted by what each adds and taken over inverse squares, is 166 cm⁻¹.", "The lowest optical vibration's kinetic energy is 44% Ba, 29% Mg and 27% P, and the highest one's 69% Mg and 29% P.", "The structure's symmetry forbids piezoelectricity."]}, "run_times": {"this_property": ["r²SCAN+rVV10 finite-difference Γ-point phonons with their ground state (5 atoms, 144 k-points): 25 s on 16 vCPUs (AMD EPYC).", "r²SCAN DFPT permittivity and Born charges with their ground state (5 atoms, 144 k-points, 600-point k-mesh for the field's response in a reduced basis): 57 s on 4 vCPUs (AMD EPYC).", "Together these used 10 vCPU-minutes."]}}